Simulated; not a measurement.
{"formula": "RhPtAl", "space_group": "Pnma", "property": "magnetic moments under pressure", "method": {"name": "r²SCAN, from cells of slightly less and more volume with the shape and atoms relaxed, at 0 K", "program": "dft", "known_error": "In our tests of r²SCAN on three strongly magnetic metals, the net moment's fall with pressure was within 12% of the measured one in two of them, but three times too small in YFe₂, and in 29 crystals whose d ln m/d ln V was 1 or more, another meta-GGA found no magnetic order in half, and typically differed by a factor of two in the rest."}, "notes": ["The values leave out spin–orbit coupling."], "caution": "The crystal's structure or ground state is in some doubt; see the notes after the results.", "structure": {"cell": {"a": 5.332, "b": 4.051, "c": 7.79}, "sites": [["Rh", "4c", 0.0407, 0.25, 0.2185], ["Pt", "4c", 0.1691, 0.25, 0.5675], ["Al", "4c", 0.1837, 0.25, 0.8974]], "relaxed_in": "r²SCAN", "starting_structure": "a guess, made by putting other elements into another crystal's structure, and relaxing or resizing it with learned potentials"}, "values": {"log_moment_slope_with_log_volume": 3.27, "hydrostatic_bulk_modulus_GPa": 225}, "ground_state": {"method": "r²SCAN", "program": "dft", "energy_above_hull_meV_per_atom": 9, "magnetic_order": "ferromagnetic"}, "notes_on_the_results": {"notes": ["With 2% less and more volume (steps of 0.02 in ln V), and the shape and atoms relaxed, in the same magnetic order, the pressure changes by +4.73 and −4.28 GPa, which is a bulk modulus of 225 GPa. Each 1% of volume changes a by 0.39%, b by 0.30% and c by 0.31%.", "The integral of the spin density's size, which is 0.11 μB per atom, changes by −6.70% when squeezed and by +6.37% when stretched, so d ln m/d ln V is 3.27. The net moment changes by −0.015 and +0.014 μB per formula unit.", "The remaining notes are on the crystal's structure and ground state.", "DFT often gives a metal weak moments that the real one lacks, so this one's may not be real.", "Spin–orbit coupling takes the ground state's largest spin moment from 0.22 to 0.15 μB."]}, "run_times": {"this_property": ["r²SCAN relaxation in a fixed cell, 6 runs (12 atoms, 540 k-points, spin-polarised): from 14 s (1 step) to 66 s (4 steps) on 16 vCPUs, summing to 4.2 min."]}}